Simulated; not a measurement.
{"formula": "Sc2RuPdGa4", "space_group": "Amm2", "property": "electric field gradients and quadrupole couplings", "method": {"name": "r²SCAN", "program": "our DFT code", "known_error": "In our tests on 74 crystals, 83 quadrupole couplings of various elements lay typically 10% from the measured ones, and within 25% four times in five, though small ones can be far off."}, "notes": ["The gradients are for atoms at rest. Vzz is the tensor's principal value of largest size. A coupling is the size of eQVzz/h, for the isotope's tabulated quadrupole moment Q (Stone, IAEA, INDC(NDS)-0833, 2021). A site's number counts its element's sites in the structure's order.", "The gradient at Pd is what is left of large parts that cancel. In our repeats of gradients over 0.3 × 10²¹ V/m² that passed our other checks, our DFT code's and VASP's sizes differed by over a quarter at 3 of 36 sites of Pd and 12 of 55 of Pt."], "caution": "Some of these results are doubtful; see the notes after them.", "structure": {"cell": {"a": 6.474, "b": 4.24, "c": 9.74}, "sites": [["Sc", "2a", 0, 0, 0], ["Sc", "2b", 0.5, 0, 0.1636], ["Ru", "2a", 0, 0, 0.28], ["Pd", "2b", 0.5, 0, 0.8768], ["Ga", "4c", 0.199, 0, 0.7079], ["Ga", "4c", 0.3, 0, 0.447]], "relaxed_in": "r²SCAN", "starting_structure": "a calculated one from the Open Quantum Materials Database"}, "values": {"sites": {"Sc1": {"Vzz_1e21_V_per_m2": -3.97, "asymmetry": 0.72, "isotope": "45Sc", "quadrupole_coupling_size_MHz": 21.1, "highest_NQR_line_MHz": 4.27}, "Sc2": {"Vzz_1e21_V_per_m2": -1.18, "asymmetry": 0.5, "isotope": "45Sc", "quadrupole_coupling_size_MHz": 6.26, "highest_NQR_line_MHz": 1.31}, "Ru": {"Vzz_1e21_V_per_m2": 2.14, "asymmetry": 0.25, "isotope": "101Ru", "quadrupole_coupling_size_MHz": 23.8, "highest_NQR_line_MHz": 7.06}, "Pd": {"Vzz_1e21_V_per_m2": 7.23, "asymmetry": 0.22, "isotope": "105Pd", "quadrupole_coupling_size_MHz": 115, "highest_NQR_line_MHz": 34.3}, "Ga1": {"Vzz_1e21_V_per_m2": 6.44, "asymmetry": 0.67, "Vzz_axis": "at 29° to its shortest bond (to Pd)", "isotope": "69Ga", "quadrupole_coupling_size_MHz": 26.6, "highest_NQR_line_MHz": 14.3}, "Ga2": {"Vzz_1e21_V_per_m2": -4.05, "asymmetry": 0.65, "Vzz_axis": "towards a neighbouring Ga", "isotope": "69Ga", "quadrupole_coupling_size_MHz": 16.7, "highest_NQR_line_MHz": 8.94}}}, "ground_state": {"method": "r²SCAN", "program": "our DFT code", "energy_above_hull_meV_per_atom": 38, "magnetic_order": "none"}, "notes_on_the_results": {"notes": ["By Löwdin's projections, Ga1's p orbital along the axis of Vzz holds 0.72 electrons, and the two across it 0.84 each on average; Ga2's p orbital along the axis of Vzz holds 0.82 electrons, and the two across it 0.80 each on average. These counts move charge from anions to cations, so they compare only between sites with like neighbours, and to about 0.03 electron. In our tests an imbalance of under 0.2 electron followed the gradient poorly.", "At Sc1, Sc2, Ru and Pd, a coarser mesh of k-points may change the gradient by up to a quarter, or by 0.04 × 10²¹ V/m² where it is small."]}, "run_times": {"this_property": ["Our DFT code, r²SCAN single point with electric field gradients, 2 runs (8 atoms): 23 s (1,350 k-points) and 39 s (3,000 k-points) on 16 vCPUs (AMD EPYC).", "Our DFT code, r²SCAN single point (8 atoms, 648 k-points): 55 s on 4 vCPUs (AMD EPYC).", "Together these used 20 vCPU-minutes."]}}